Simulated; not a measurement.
{"formula": "MnZrI6", "space_group": "P-31c", "property": "relaxed structure and formation energy", "method": {"name": "r²SCAN+U+rVV10 (U = 1.7 eV on Mn)", "program": "our DFT code", "known_error": "On oxides and halides with a U in our tests, it missed measured formation enthalpies by 0.03 eV per atom and volumes by 2% on average. Its competing phases and elements may have used any of our builds. Put on one zero, their energies agreed within 0.13 meV per atom in nine of ten, but about one magnetic run in fifty ended in another state."}, "notes": ["A learned potential took the relaxation's first steps, and DFT finished it. No distortion of lower symmetry was looked for, except any that an order of spins or orbitals brings, so the crystal may be unstable against one.", "The values with spin–orbit coupling rest on a further run, with no atom moved and the spins started along c. All the others leave it out. In our tests on six compounds, our DFT code and VASP differed by 0.01 eV per atom on average in the coupling's effect on the formation energy.", "The hull is built from a list of measured and predicted phases of these elements, in the same method. Most of those were relaxed by a learned potential and then loosely by DFT, which in a few left the potential's cell as it was.", "The energies of the metals with a U, and of O₂, F₂ and Cl₂, each have a shift that is fitted to measured formation enthalpies.", "Through its 6 I, Mn shares edges with 3 Zr. Through its 6 I, Zr shares edges with 3 Mn.", "Our list of phases has no other structure of this formula, so none was compared.", "In our tests on five chlorides and bromides, the gap in r²SCAN with a U was up to 1.5 eV too narrow.", "With spin–orbit coupling a gap in r²SCAN+U+rVV10 is usually too narrow, so it needn't be nearer the real one than the gap without.", "r²SCAN+U+rVV10 can choose the wrong magnetic order, or give one to a crystal that really has none."], "structure": {"cell": {"a": 7.177, "c": 13.531}, "sites": [["Mn", "2a", 0, 0, 0.25], ["Zr", "2c", "1/3", "2/3", 0.25], ["I", "12i", 0.0131, 0.3375, 0.1266]], "relaxed_in": "r²SCAN+U+rVV10 (U = 1.7 eV on Mn)", "before_relaxation": {"source": "a calculated one, made by putting other elements into a structure from the Materials Project or the Crystallography Open Database and relaxing it with the learned potential PET-OMat", "space_group": "P-31c", "cell": {"a": 7.347, "c": 15.543}, "sites": [["Mn", "2a", 0, 0, 0.25], ["Zr", "2c", "1/3", "2/3", 0.25], ["I", "12i", 0.0267, 0.3354, 0.1426]]}}, "values": {"formation_energy_eV_per_atom": -0.984, "energy_above_hull_meV_per_atom": 0, "band_gap_eV": 1.86, "gap_is_direct": false, "least_direct_gap_eV": 1.9, "density_g_per_cm3": 4.99, "volume_Å3_per_atom": 37.73, "magnetic_order": "antiferromagnetic", "kind_of_order_is_decided_in_this_method": true, "net_moment_μB_per_formula_unit": 0.0, "formation_energy_with_spin_orbit_eV_per_atom": -0.968, "band_gap_with_spin_orbit_eV": 1.61, "dimensions_of_bonding": 2, "is_polar": false, "nearest_neighbours_Å": {"Zr–I": 2.87, "Mn–I": 2.9}, "neighbours": {"Mn": "6 I at 2.90 Å [MnI₆ octahedron]", "Zr": "6 I at 2.87 Å [ZrI₆ octahedron]", "I": "1 Zr at 2.87 Å and 1 Mn at 2.90 Å (Zr–I–Mn 92°)"}, "lowest_mixture_of_other_formulas": [{"formula": "ZrI4", "space_group": "P2/c", "share_of_atoms": 0.625, "formation_energy_eV_per_atom": -1.061, "structure_is_from": "the Materials Project"}, {"formula": "MnI2", "space_group": "P-3m1", "share_of_atoms": 0.375, "formation_energy_eV_per_atom": -0.848, "structure_is_from": "the Materials Project"}], "energy_above_that_mixture_meV_per_atom": -4}, "notes_on_the_results": {"notes": ["The lowest orders that were compared lie within 1 meV per magnetic atom of each other, so in this method the crystal would order only below about 10 K, if at all, unless other pairs of spins couple more strongly.", "The strongest bonds, judged by their lengths, form layers, and the shortest contact between those is I–I at 4.17 Å.", "The formation energy is relative to Mn's fitted energy, ω-Zr (not its usual form) and solid I₂.", "Occupations of the d shells' natural orbitals, out of 1 for each spin, with U = 1.7 eV on Mn: Mn, majority 1.00 × 5 and minority 0.11 × 2, 0.02 × 3.", "The band gap is indirect, from a point near k = (0.14, 0.14, 0.12) to M. The least direct gap lies at Γ. Here k is in the reciprocal axes of the conventional cell."]}, "run_times": {"relaxation_and_ground_state": ["Our DFT code, r²SCAN+U+rVV10 single point, 2 runs (16 atoms, 32 k-points, spin-polarised): 17 s (light settings) and 39 s on 4 vCPUs (Intel Xeon 6975P-C).", "Our DFT code, r²SCAN+U+rVV10 single point (32 atoms, 16 k-points, spin-polarised, light settings): 4 s on one H100 GPU.", "Our DFT code, r²SCAN+U+rVV10 relaxation (16 atoms, 32 k-points, spin-polarised, 7 steps): 23 s on 16 vCPUs (AMD EPYC).", "Our DFT code, r²SCAN+U+rVV10 relaxation, 2 runs (16 atoms, spin-polarised, 2 steps): 3 s (75 k-points) and 3 s (32 k-points) on one H100 GPU.", "Our DFT code, r²SCAN+U+rVV10 single point (16 atoms, 32 k-points, spin-polarised, light settings): 43 s on 4 vCPUs (Intel Xeon).", "Our DFT code, r²SCAN+U+rVV10 single point, 9 runs (spin-polarised, light settings): from 9 s (16 atoms, 48 k-points) to 63 s (32 atoms, 24 k-points) on 16 vCPUs (Intel Xeon), summing to 4.5 min.", "Our DFT code, r²SCAN+U+rVV10 relaxation (16 atoms, 75 k-points, spin-polarised, 2 steps): 31 s on 16 vCPUs (Intel Xeon).", "Our DFT code, r²SCAN+U+rVV10 single point with band energies (16 atoms, 75 k-points, bands at 29 k-points, spin-polarised): 43 s on 16 vCPUs (AMD EPYC).", "Our DFT code, r²SCAN+U+rVV10 single point with band energies, 3 runs (16 atoms, spin-polarised): from 31 s (12 k-points, bands at 8 k-points) to 3.2 min (75 k-points, bands at 12 k-points) on 4 vCPUs (Intel Xeon), summing to 5.3 min.", "Our DFT code, r²SCAN+U+rVV10+SOC single point with band energies, 2 runs (16 atoms, 12 k-points): 2.2 min (bands at 8 k-points) and 25 min (with a search for the band edges over many further k-points) on 16 vCPUs (AMD EPYC).", "Together these used 9.3 vCPU-hours and 10 s of an H100."]}}